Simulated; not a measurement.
{"formula": "Ca2Cu3O5", "space_group": "Immm", "property": "lattice thermal conductivity", "of": {"temperature_K": 300}, "method": {"name": "harmonic phonons by finite displacements in r²SCAN", "program": "Our DFT code for the forces and phonopy 4.13 for the interpolation, with our own scripts for the force constants and sums", "known_error": "In our tests of r²SCAN, 11 of 136 crystals with a measured structure had an imaginary mode, and in 7 crystals whose lowest mode was at 20i to 73i cm⁻¹, VASP's lay within 9 cm⁻¹ of it."}, "notes": ["Its magnetic state has less symmetry than its space group, as has any distortion that comes with it, which can split modes, and where it makes two kinds of one named point, the softer is listed.", "Wavevectors q are in the reciprocal axes of the conventional cell.", "The remaining notes are on the crystal's structure and ground state.", "r²SCAN can choose the wrong magnetic order, or give one to a crystal that really has none."], "caution": "The crystal's structure or ground state is in some doubt; see the notes after the results.", "structure": {"cell": {"a": 3.154, "b": 3.844, "c": 18.49}, "sites": [["Ca", "4i", 0, 0, 0.3965], ["Cu", "2a", 0, 0, 0], ["Cu", "4i", 0, 0, 0.2087], ["O", "2d", 0.5, 0, 0.5], ["O", "4i", 0, 0, 0.1031], ["O", "4j", 0.5, 0, 0.2904]], "relaxed_in": "r²SCAN", "starting_structure": "a calculated one from the Open Quantum Materials Database"}, "values": {"conductivity_W_per_m_K": null}, "ground_state": {"method": "r²SCAN", "program": "our DFT code", "energy_above_hull_meV_per_atom": 62, "magnetic_order": "antiferromagnetic"}, "notes_on_the_results": {"notes": ["No conductivity was calculated, since the Boltzmann equation needs every phonon to be real.", "There are imaginary modes at 6 of the 9 wavevectors that were calculated. The lowest calculated mode is 176i cm⁻¹ at q = (0, 1/2, 1/2). It has 64% of its kinetic energy on O and 36% on Cu, and moves the atoms mostly along a. O moves furthest. So the crystal would distort at 0 K, unless zero-point motion prevents it. Heat can make such a structure stable, which harmonic phonons can't show.", "The remaining notes are on the crystal's structure and ground state.", "Another structure of this formula, one built by analogy in space group Cmmm, lies 34 meV per atom below the crystal.", "Without a U, the gap in r²SCAN of a compound with moments on an open d shell can be several times too narrow."]}, "run_times": {"this_property": ["Our DFT code, r²SCAN single point, 120 runs (spin-polarised): from 28 s (20 atoms, 320 k-points) to 4.8 min (40 atoms, 160 k-points) on 16 vCPUs, summing to 3.4 h.", "Our DFT code, PBEsol+U single point, 4 runs (20 atoms, spin-polarised): from 10 s (48 k-points) to 13 s (36 k-points, light settings) on 4 vCPUs (AMD EPYC), summing to 47 s.", "Our DFT code, PBEsol+U single point, 2 runs (20 atoms, spin-polarised): 16 s (216 k-points) and 20 s (240 k-points) on 16 vCPUs (AMD EPYC).", "Our DFT code, PBEsol+U search for the lowest filling of the orbitals, 2 runs (20 atoms, 12 k-points, spin-polarised, light settings): 9 to 11 s each on 4 vCPUs (AMD EPYC).", "Our DFT code, PBEsol+U relaxation (20 atoms, 108 k-points, spin-polarised, 6 steps): 19 s on 16 vCPUs (AMD EPYC).", "Our DFT code, PBEsol+U single point with band energies, 2 runs (20 atoms, 216 k-points, spin-polarised): 29 s (bands at 36 k-points) and 44 s (bands at 186 k-points) on 16 vCPUs (AMD EPYC).", "Our DFT code, PBEsol+U DFPT permittivity and Born charges with their ground state (20 atoms, 100 k-points, further k-points of its own for the field's response, spin-polarised): 2.1 min on 16 vCPUs (AMD EPYC).", "phonopy, phonon spectrum and thermal properties from given force constants (10 atoms): 6 s on 4 vCPUs (AMD EPYC).", "phonopy, phonon density of states from given force constants (10 atoms): 4 s on 4 vCPUs (AMD EPYC).", "Together these used 56 vCPU-hours."]}}